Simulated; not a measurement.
{"formula": "Nb2Pd4Au3", "space_group": "C2/m", "property": "plasma frequency and Fermi velocity", "method": {"name": "r²SCAN", "program": "The DFT code and BoltzTraP2 26.3.1", "known_error": "In our tests on 28 metals, its plasma frequencies missed the measured ones by 13% in the median and were mostly too high, most of all in the magnets Fe and FeSn, at 1.7 and 2.6 times the measured."}, "notes": ["BoltzTraP2 interpolated the bands from 2896 irreducible k-points. The sums over the Fermi surface are at 300 K, without spin–orbit coupling. The plasma frequency is Drude's, unscreened. All electrons are taken to have one mean free path λ, which isn't calculated. Correlations that make electrons heavier are left out."], "structure": {"cell": {"a": 8.913, "b": 3.951, "c": 8.618, "beta": 107.64}, "sites": [["Nb", "4i", 0.3305, 0, 0.777], ["Pd", "4i", 0.0009, 0, 0.6775], ["Pd", "4i", 0.332, 0, 0.1076], ["Au", "2a", 0, 0, 0], ["Au", "4i", 0.3313, 0, 0.4404]], "relaxed_in": "r²SCAN", "starting_structure": "a calculated one from the Alexandria database"}, "values": {"plasma_frequency_eV": 2.58, "rms_fermi_velocity_1e5_m_per_s": 3.5, "resistivity_times_mean_free_path_1e-16_ohm_m2": 27.8, "lowest_plasma_frequency_eV": 2.12, "highest_plasma_frequency_eV": 3.04, "resistivity_times_mean_free_path_along_best_axis_1e-16_ohm_m2": 20.2, "resistivity_times_mean_free_path_along_worst_axis_1e-16_ohm_m2": 36.8}, "ground_state": {"method": "r²SCAN", "program": "dft", "energy_above_hull_meV_per_atom": 16, "magnetic_order": "none"}, "notes_on_the_results": {"notes": ["The plasma frequency is 3.04 eV along b, 2.50 at 8° from c and 2.12 at 8° from the normal to the bc plane, with a root mean square of 2.58. On their own k-mesh, these sums have 0.33 states per eV and atom at the Fermi level.", "The resistivity times λ is 20.2 × 10⁻¹⁶ Ω m² along b, 32.0 at 7° from the normal to the ab plane and 36.8 at 7° from a, with a harmonic mean of 27.8."]}, "run_times": {"this_property": ["r²SCAN single point with band energies, 9 runs (9 atoms, 300 k-points): from 11 s (bands at 163 k-points) to 30 s (bands at 1,214 k-points) on 16 vCPUs (AMD EPYC), summing to 3.0 min.", "BoltzTraP2, band interpolation and Boltzmann transport, 4 runs (9 atoms): from 3 s (4 bands, 163 irreducible k-points) to 39 s (5 bands, 2,896 irreducible k-points) on 4 vCPUs (Intel Xeon), summing to 52 s.", "Together these used 52 vCPU-minutes."]}}